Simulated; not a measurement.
{"conductor": "TaN (rock salt)", "space_group": "Fm-3m (225)", "shape": "a free-standing (100) film", "atoms_in_the_bare_cut's_repeat": "Ta6N6", "nominal_thickness_nm_at_r²SCAN's_lattice": 1.32, "series": ["The (100) films of TaN (rock salt)", "Conductors' bare films of about 1.15 nm in thickness"], "about": "The ballistic conductance counts the channels that are open along the current, with the atoms at rest. It's the most that this perfect periodic structure could pass, with ideal contacts, and isn't a resistivity: a real line conducts far less once it's longer than a mean free path, and roughness can scatter its surface's states most.", "method": "Plane-wave PAW DFT in VASP, in r²SCAN, PBEsol, RPBE and PBEsol+SOC, at 450 eV, with the datasets N and Ta_pv, about 15 Å of vacuum and no dipole correction. The structure is r²SCAN's, and in PBEsol and RPBE it's scaled evenly to that method's own bulk volume, without being relaxed again. PBEsol+SOC adds spin–orbit coupling to PBEsol's converged potential, without further self-consistency. The self-consistent run, which gives the work function, has a Gaussian smearing of 0.06 eV, and k-points that span 60 Å or more. In its fixed potential we took the bands and their slopes at 753 k-points in r²SCAN, on a mesh that is 2 times as fine near the Fermi level. Our own script then continued each level linearly across its cell of that mesh, found the chemical potential at 300 K, and averaged the number of open channels over the electrons' energies. The bulk's values are calculated likewise, along the same direction. The nominal thickness is that of a layer that holds the conductor's atoms at the bulk's mean volume for an atom. The excess energy is at 0 K, over as much of the bulk crystal as its atoms make. 1 fΩ m² is 10⁻¹⁵ Ω m², and one quantum is 77.5 µS.", "structure_found_by": "It's a flat cut through the crystal. It keeps r²SCAN's bulk lattice along its plane, in the shortest repeat. PBEsol relaxed all its atoms, both as cut and from a shaken start with no symmetry. The shaken one ended 0.046 eV lower, and r²SCAN then relaxed that. Longer repeats and other packings weren't searched, so it needn't be the lowest form, and a real film might reconstruct or break up. r²SCAN's relaxation has 0.1 eV of smearing, and k-points that span 40 Å or more. With those it also tried a start with parallel moments and one with mixed signs. No moment of 0.1 μB stayed that lowers the cell by 3 meV, so the final runs start with no spin.", "tests": "Our sums gave free electrons' exact conductance within 1% in one, two and three dimensions, but they can miscount at a node or a small gap, usually upwards, unless the mesh there is very fine. Several metals' bulk conductances are within about 1% of those that a second code, our DFT code, gave by another method, and CoSi's and CuAl2's within 3%. A finer mesh moved most tested bulks' by at most about 1%. In seven films, of Cu, Ru, Mo, NiAl, MoP, CoSi and NbAs, a cutoff of 600 eV, 5 Å more vacuum, denser k-points or a finer mesh for the bands moved r²SCAN's conductance by at most 1.1%, its excess energy by 0.4% and its work function by 0.03 eV (0.7%). ", "lab_check": "The conductance hasn't been checked against measurements. The work functions missed our check, on 24 clean faces of ten elements, in films of 1.5 nm or more, against Derry, Kern and Worth's recommended values (as arXiv:1902.07811 quotes them). On average r²SCAN's were 0.28 eV (5.9%) off, PBEsol's 0.20 eV (4.2%) and RPBE's 0.41 eV (8.7%), mostly too low, where our mark was 5%. Their changes between faces were 38 to 43% off, against a mark of 35%, though about 89% had the right sign.", "doubts": ["Some of these results are doubtful; see the notes after them."], "results": {"r²SCAN": {"ballistic_conductance_along": {"[011]": {"in_quanta_of_2e2_over_h_per_nm_of_width": 20.9, "per_area_of_the_cross_section_per_fOhm_m2": 1.23, "the_bulk's_per_fOhm_m2": 1.65, "over_the_bulk's": 0.745, "quanta_with_the_chemical_potential_shifted_by_eV": {"-0.2": 20.9, "-0.1": 21.2, "+0.1": 20.4, "+0.2": 20.2}, "conductivity_over_the_bulk's_if_all_states_had_one_lifetime": 0.603}, "[001]": {"in_quanta_of_2e2_over_h_per_nm_of_width": 16.6, "per_area_of_the_cross_section_per_fOhm_m2": 0.973, "the_bulk's_per_fOhm_m2": 1.49, "over_the_bulk's": 0.655, "quanta_with_the_chemical_potential_shifted_by_eV": {"-0.2": 16.2, "-0.1": 16.4, "+0.1": 16.5, "+0.2": 16.6}, "conductivity_over_the_bulk's_if_all_states_had_one_lifetime": 0.529}}, "density_of_states_at_the_chemical_potential_per_eV_and_atom_of_the_conductor": 0.331, "the_bulk's_density_of_states": 0.388, "work_function_eV": 3.03, "excess_energy_eV_per_atom": 0.051, "excess_energy_per_nominal_surface_J_m2": 0.5}, "PBEsol": {"lengths_scaled_by": 0.9947, "ballistic_conductance_along": {"[011]": {"in_quanta_of_2e2_over_h_per_nm_of_width": 21.2, "per_area_of_the_cross_section_per_fOhm_m2": 1.25, "the_bulk's_per_fOhm_m2": 1.67, "over_the_bulk's": 0.751, "quanta_with_the_chemical_potential_shifted_by_eV": {"-0.2": 22.0, "-0.1": 21.6, "+0.1": 20.6, "+0.2": 20.4}, "conductivity_over_the_bulk's_if_all_states_had_one_lifetime": 0.597}, "[001]": {"in_quanta_of_2e2_over_h_per_nm_of_width": 17.0, "per_area_of_the_cross_section_per_fOhm_m2": 1.0, "the_bulk's_per_fOhm_m2": 1.5, "over_the_bulk's": 0.668, "quanta_with_the_chemical_potential_shifted_by_eV": {"-0.2": 18.0, "-0.1": 17.0, "+0.1": 16.9, "+0.2": 16.8}, "conductivity_over_the_bulk's_if_all_states_had_one_lifetime": 0.52}}, "density_of_states_at_the_chemical_potential_per_eV_and_atom_of_the_conductor": 0.352, "the_bulk's_density_of_states": 0.391, "work_function_eV": 3.22, "excess_energy_eV_per_atom": 0.103, "excess_energy_per_nominal_surface_J_m2": 1.03}, "RPBE": {"lengths_scaled_by": 1.0086, "ballistic_conductance_along": {"[011]": {"in_quanta_of_2e2_over_h_per_nm_of_width": 20.9, "per_area_of_the_cross_section_per_fOhm_m2": 1.22, "the_bulk's_per_fOhm_m2": 1.62, "over_the_bulk's": 0.754, "quanta_with_the_chemical_potential_shifted_by_eV": {"-0.2": 21.5, "-0.1": 21.3, "+0.1": 20.4, "+0.2": 20.2}, "conductivity_over_the_bulk's_if_all_states_had_one_lifetime": 0.606}, "[001]": {"in_quanta_of_2e2_over_h_per_nm_of_width": 16.7, "per_area_of_the_cross_section_per_fOhm_m2": 0.97, "the_bulk's_per_fOhm_m2": 1.45, "over_the_bulk's": 0.668, "quanta_with_the_chemical_potential_shifted_by_eV": {"-0.2": 17.5, "-0.1": 16.7, "+0.1": 16.6, "+0.2": 16.6}, "conductivity_over_the_bulk's_if_all_states_had_one_lifetime": 0.527}}, "density_of_states_at_the_chemical_potential_per_eV_and_atom_of_the_conductor": 0.365, "the_bulk's_density_of_states": 0.413, "work_function_eV": 2.97, "excess_energy_eV_per_atom": 0.044, "excess_energy_per_nominal_surface_J_m2": 0.43}, "PBEsol+SOC": {"lengths_scaled_by": 0.9947, "ballistic_conductance_along": {"[011]": {"in_quanta_of_2e2_over_h_per_nm_of_width": 20.8, "per_area_of_the_cross_section_per_fOhm_m2": 1.23, "the_bulk's_per_fOhm_m2": 1.58, "over_the_bulk's": 0.778, "quanta_with_the_chemical_potential_shifted_by_eV": {"-0.2": 21.1, "-0.1": 21.2, "+0.1": 20.3, "+0.2": 20.2}, "conductivity_over_the_bulk's_if_all_states_had_one_lifetime": 0.632}, "[001]": {"in_quanta_of_2e2_over_h_per_nm_of_width": 16.9, "per_area_of_the_cross_section_per_fOhm_m2": 0.996, "the_bulk's_per_fOhm_m2": 1.41, "over_the_bulk's": 0.706, "quanta_with_the_chemical_potential_shifted_by_eV": {"-0.2": 17.3, "-0.1": 16.9, "+0.1": 16.8, "+0.2": 16.7}, "conductivity_over_the_bulk's_if_all_states_had_one_lifetime": 0.553}}, "density_of_states_at_the_chemical_potential_per_eV_and_atom_of_the_conductor": 0.353, "the_bulk's_density_of_states": 0.39}}, "agreement_on_the_conductance_per_area": {"[011]": {"range_across_methods_as_percent_of_their_mean": 3, "it_is": "below the bulk's in every method"}, "[001]": {"range_across_methods_as_percent_of_their_mean": 3, "it_is": "below the bulk's in every method"}}, "inside_the_film": {"about": "In r²SCAN. The shares of the conductance along [011] weigh each state by its projections on the atoms' spheres, which favour d orbitals.", "layers": 6, "spacings_of_the_top_layers_in_the_bulk_and_here_A": [[2.2, 2.244], [2.2, 2.252], [2.2, 2.249]], "percent_of_the_conductance_by_layer_from_the_top": [["TaN", 17.8], ["TaN", 18.2], ["TaN", 14.1], ["TaN", 14.1], ["TaN", 18.1], ["TaN", 17.7]]}, "structure_in_r²SCAN": {"repeat_A": [[3.111, 0.0, 0.0], [0.0, 3.111, 0.0]], "currents'_directions": {"[011]": [1.0, 0.0, 0.0], "[001]": [0.707, 0.707, 0.0]}, "atoms_A": [["N", -0.135, -0.136, 7.16], ["Ta", 1.412, 1.41, 7.557], ["N", 1.506, 1.504, 9.721], ["Ta", -0.055, -0.057, 9.484], ["N", -0.119, -0.12, 11.697], ["Ta", 1.429, 1.428, 12.01], ["N", 1.676, 1.675, 14.259], ["Ta", 0.128, 0.127, 13.946], ["N", 0.053, 0.051, 16.236], ["Ta", 1.613, 1.612, 16.473], ["N", 1.691, 1.69, 18.797], ["Ta", 0.145, 0.143, 18.4]]}, "notes_on_the_results": {"doubts": ["In this crystal's thicker (100) films even the interior relaxes away from rock salt, by about 0.2 Å, to below the ideal crystal that is our reference. So on the whole the excess energy for each area keeps falling with thickness (in r²SCAN from 1.03 J/m² at 0.44 nm to −0.61 at 3.08 nm), and isn't a surface energy. Nor is the conductance over the bulk's only an effect of size."]}, "run_times": ["r²SCAN relaxation of a bulk crystal, in VASP, 2 runs (2 atoms): 19 to 34 s each on 16 vCPUs (AMD EPYC, Intel Xeon).", "r²SCAN bands of a bulk crystal, in VASP (2 atoms): 285 s on 16 vCPUs (Intel Xeon).", "PBEsol relaxation of a bulk crystal, in VASP, 2 runs (2 atoms): 20 to 42 s each on 16 vCPUs (AMD EPYC, Intel Xeon).", "PBEsol bands of a bulk crystal, in VASP (2 atoms): 101 s on 16 vCPUs (Intel Xeon).", "RPBE relaxation of a bulk crystal, in VASP, 2 runs (2 atoms): 15 to 23 s each on 16 vCPUs (AMD EPYC).", "RPBE bands of a bulk crystal, in VASP (2 atoms): 81 s on 16 vCPUs (AMD EPYC).", "PBEsol bands with spin–orbit coupling of a bulk crystal, in VASP (2 atoms): 402 s on 16 vCPUs (Intel Xeon).", "PBEsol relaxation of a film, in VASP, 2 runs (12 atoms): 196 to 873 s each on 16 vCPUs (AMD EPYC).", "r²SCAN relaxation of a film, in VASP (12 atoms): 4,876 s on 16 vCPUs (Intel Xeon).", "r²SCAN single point of a film, in VASP, 2 runs (12 atoms): 659 to 1,080 s each on 16 vCPUs (AMD EPYC, Intel Xeon).", "r²SCAN bands of a film, in VASP (12 atoms): 5,125 s on 16 vCPUs (AMD EPYC).", "r²SCAN single point of a bulk crystal, in VASP (2 atoms): 69 s on 16 vCPUs (AMD EPYC).", "PBEsol bands of a film, in VASP (12 atoms): 1,429 s on 16 vCPUs (Intel Xeon).", "PBEsol single point of a bulk crystal, in VASP (2 atoms): 17 s on 16 vCPUs (Intel Xeon).", "RPBE bands of a film, in VASP (12 atoms): 1,974 s on 16 vCPUs (AMD EPYC).", "RPBE single point of a bulk crystal, in VASP (2 atoms): 24 s on 16 vCPUs (Intel Xeon).", "PBEsol bands with spin–orbit coupling of a film, in VASP (12 atoms): 8,540 s on 16 vCPUs (AMD EPYC)."]}